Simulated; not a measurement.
{"formula": "PdP2", "space_group": "C2/c", "property": "Seebeck coefficient against doping and temperature", "of": {"carriers": "electrons"}, "method": {"name": "Boltzmann equation at a constant relaxation time, on HSE06's bands with spin–orbit coupling, as our own script fitted them to its levels and r²SCAN's", "program": "The DFT code and BoltzTraP2 26.3.1", "known_error": "In our tests on 16 doped crystals with gaps under 1 eV in r²SCAN, it missed 66 measured coefficients by 20 μV/K in the median, and nine in ten by under 70."}, "notes": ["BoltzTraP2 interpolated the bands from 653 k-points that symmetry leaves distinct, and misses further points near the edges by about 1 meV.", "Each mass is that of one parabolic band with as many electrons and the same conductivity or Seebeck coefficient. Those are of the electrons alone, and count the undoped crystal's own among them.", "The values without an axis are for grains of all orientations side by side. In so low a symmetry the axes are the conductivity's principal ones, which are found anew at each doping and temperature.", "While one sign of carrier conducts, the coefficient depends on how the relaxation time changes with energy, and not on its length. The second set of values has scattering in proportion to the density of states, which in doped crystals missed measurements by more, nearly always falling short, and sometimes had the wrong sign.", "Doping only moves the Fermi level in the static crystal's bands, which is crude at 10²¹ per cm³. Phonon drag and polarons are left out, and whether the crystal can be so doped or so heated isn't calculated."], "caution": "Some of these results are doubtful; see the notes after them.", "values": {"net_doping_per_cm3": [1e+18, 1e+19, 1e+20, 1e+21], "seebeck_coefficient_microvolt_per_K": {"300 K": [-412, -224, -91, -40], "600 K": [-533, -339, -173, -74], "900 K": [-541, -418, -237, -105]}, "seebeck_coefficient_with_scattering_by_density_of_states_microvolt_per_K": {"300 K": [-345, -160, -33, -18], "600 K": [-444, -250, -84, -27], "900 K": [-491, -314, -135, -38]}, "seebeck_coefficient_by_axis_microvolt_per_K": {"best conducting": {"300 K": [-413, -224, -90, -36], "600 K": [-528, -334, -164, -68], "900 K": [-570, -406, -224, -98]}, "second": {"300 K": [-415, -226, -93, -37], "600 K": [-539, -345, -179, -70], "900 K": [-533, -424, -243, -98]}, "third": {"300 K": [-396, -207, -96, -67], "600 K": [-576, -386, -252, -112], "900 K": [-329, -505, -331, -148]}}, "conductivity_over_relaxation_time_1e18_per_ohm_m_s": {"300 K": [0.13, 1.3, 11, 77], "600 K": [0.11, 1.1, 10, 75], "900 K": [0.11, 0.96, 9.1, 71]}, "conductivity_over_relaxation_time_by_axis_1e18_per_ohm_m_s": {"best conducting": {"300 K": [0.28, 2.7, 23, 130], "600 K": [0.23, 2.3, 20, 130], "900 K": [0.22, 1.9, 18, 120]}, "second": {"300 K": [0.1, 0.99, 8.7, 65], "600 K": [0.089, 0.88, 8.2, 63], "900 K": [0.093, 0.79, 7.6, 59]}, "third": {"300 K": [0.018, 0.17, 1.2, 31], "600 K": [0.015, 0.15, 1.5, 30], "900 K": [0.027, 0.19, 2.0, 30]}}, "undoped_seebeck_coefficient_microvolt_per_K": {"600 K": -354, "900 K": -223}, "undoped_seebeck_coefficient_with_scattering_by_density_of_states_microvolt_per_K": {"600 K": -771, "900 K": -495}, "undoped_seebeck_coefficient_by_axis_microvolt_per_K": {"best conducting": {"600 K": -603, "900 K": -378}, "second": {"600 K": -469, "900 K": -332}, "third": {"600 K": 695, "900 K": 417}}, "undoped_conductivity_over_relaxation_time_1e18_per_ohm_m_s": {"600 K": 0.0011, "900 K": 0.049}, "undoped_conductivity_over_relaxation_time_by_axis_1e18_per_ohm_m_s": {"best conducting": {"600 K": 0.0019, "900 K": 0.079}, "second": {"600 K": 0.0009, "900 K": 0.041}, "third": {"600 K": 0.00055, "900 K": 0.026}}, "undoped_carriers_of_each_sign_per_cm3": {"600 K": 7100000000000000.0, "900 K": 3.4e+17}, "fermi_level_above_the_conduction_band_bottom_eV": {"300 K": [-0.06, 0.01, 0.12, 0.36], "600 K": [-0.18, -0.06, 0.09, 0.35], "900 K": [-0.33, -0.16, 0.04, 0.33]}, "conductivity_mass_in_electron_masses": {"300 K": [0.21, 0.22, 0.26, 0.37], "600 K": [0.25, 0.25, 0.28, 0.38], "900 K": [0.29, 0.29, 0.31, 0.4]}, "seebeck_mass_in_electron_masses": {"300 K": [0.53, 0.55, 0.69, 1.3], "600 K": [0.68, 0.69, 0.81, 1.3], "900 K": [0.85, 0.86, 0.95, 1.3]}, "highest_power_factor_over_relaxation_time_1e10_W_per_m_K2_s": {"300 K": 13, "600 K": 43, "900 K": 80}, "doping_at_that_power_factor_per_cm3": {"300 K": 7e+20, "600 K": 7e+20, "900 K": 8e+20}, "seebeck_coefficient_at_that_power_factor_microvolt_per_K": {"300 K": -47, "600 K": -88, "900 K": -116}, "with_a_coefficient_of_at_least_100_microvolt_per_K": {"highest_power_factor_over_relaxation_time_1e10_W_per_m_K2_s": {"300 K": 8.9, "600 K": 42}, "doping_at_that_power_factor_per_cm3": {"300 K": 8e+19, "600 K": 5e+20}, "seebeck_coefficient_at_that_power_factor_microvolt_per_K": {"300 K": -101, "600 K": -100}}, "gap_of_these_bands_eV": 0.99}, "structure": {"cell": {"a": 6.894, "b": 5.864, "c": 5.887, "beta": 121.67}, "sites": [["Pd", "4c", 0.25, 0.25, 0], ["P", "8f", 0.1862, 0.1241, 0.334]], "relaxed_in": "r²SCAN", "starting_structure": "a calculated one from the Materials Project"}, "ground_state": {"method": "r²SCAN", "program": "dft", "energy_above_hull_meV_per_atom": 0, "magnetic_order": "none"}, "notes_on_the_results": {"notes": ["The bands are r²SCAN's, corrected by a fit to HSE06's own levels at 91 k-points. Near the edges the fit misses a point that is left out of it by about 9 meV, on average.", "The bands have a gap of 0.99 eV, against a gap of 0.56 eV in r²SCAN with spin–orbit coupling.", "Within 0.3 eV of their bottom, the conduction bands have minima at a point near k = (0.53, 0.01, −0.67) (2 valleys). Here k is in the reciprocal axes of the conventional cell. Near the valence band's top the fit misses one of HSE06's own levels by 41 meV. Valleys with a barrier of under 15 meV between them count as one.", "The undoped crystal's own electrons and holes change the coefficient by 10 μV/K or more up to 10¹⁸ per cm³ at 900 K, and the second set's often at heavier doping and lower temperature too. Those values hang on the gap, and on giving electrons and holes the same relaxation time.", "The undoped values hang on the gap, and the coefficient above all on the assumption that electrons and holes have the same relaxation time. At 600 K they hold only for a perfect crystal, since a real one's defects can outnumber so few carriers. At 600 K the coefficient can be tens of μV/K off, since the sums count no state over 18 kT from the Fermi level. At 300 K the gap is too wide for the sums to give them.", "The highest power factor is sought among the dopings of 10¹⁷ to 10²¹ per cm³ that give the coefficient the carriers' own sign, and leave the Fermi level within 0.5 eV of the gap. At 300 and 600 K its coefficient is under 100 μV/K in size, so the carriers' own conduction of heat would leave a poor thermoelectric.", "The remaining notes are on the crystal's structure and ground state.", "At its size, the gap in r²SCAN is typically 20 to 40% too narrow, by our tests, and can be under half the real one."]}, "run_times": {"this_property": ["r²SCAN+SOC single point with band energies, 8 runs (6 atoms, 175 k-points): from 8 s (bands at 23 k-points) to 14 s (bands at 135 k-points) on 16 vCPUs (AMD EPYC), summing to 93 s.", "Gaussian-process model of a hybrid's correction to the bands, 4 runs: 1 to 2 s each on 4 vCPUs (AMD EPYC), summing to 7 s.", "HSE06+SOC single point with band energies, 3 runs (6 atoms, 64 k-points, light settings): from 39 s (bands at 20 k-points) to 59 s (bands at 28 k-points) on 16 vCPUs (AMD EPYC), summing to 2.6 min.", "BoltzTraP2, band interpolation and Boltzmann transport (6 atoms, 6 bands, 653 irreducible k-points): 10 s on 4 vCPUs (AMD EPYC).", "BoltzTraP2, band interpolation and search for valleys (6 atoms, 6 bands, 653 irreducible k-points): 8 s on 4 vCPUs (AMD EPYC).", "Together these used 68 vCPU-minutes."]}}